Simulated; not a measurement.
{"formula": "Pd8Zn2As", "space_group": "Immm", "property": "optical response and colour of a metal", "method": {"name": "r²SCAN", "program": "dft", "known_error": "In our tests on 21 metals, its reflectance near 633 nm missed the measured one by 4 percentage points in the median, but by 19 to 28 in copper, TiN and AuAl₂, and in an earlier test by 38 in VN."}, "notes": ["The spectrum is that of independent particles, without local fields or spin–orbit coupling. The free electrons' damping isn't calculated, but taken as 0.1 eV. The transitions between bands are smeared by 0.1 eV, and their lifetimes, which would smooth peaks and dips, are left out.", "A reflectance is a flat surface's at normal incidence, and the colour is that of its mirror reflection in daylight. They and ε are means over polarisations. The film is free-standing and has that mean ε, and the sunlight is AM1.5G. The sphere is far smaller than the wavelength, and a value for a range is a mean over photon energy.", "The lowest plasmon is taken as the first energy at which ε₁ rises through zero with an ε₂ under 2, or under 5 if that zero is sharp."], "structure": {"cell": {"a": 4.407, "b": 5.676, "c": 13.282}, "sites": [["Pd", "4g", 0, 0.258, 0], ["Pd", "4i", 0, 0, 0.1822], ["Pd", "8l", 0, 0.239, 0.3576], ["Zn", "4j", 0.5, 0, 0.3155], ["As", "2b", 0, 0.5, 0.5]], "relaxed_in": "r²SCAN", "starting_structure": "a calculated one from the Alexandria database"}, "values": {"unscreened_plasma_energy_of_free_electrons_eV": 4.3, "least_unscreened_plasma_energy_over_polarisations_eV": 3.99, "polarisation_of_plasmon_and_onset": "along c", "lowest_plasmon_eV": null, "interband_onset_eV": null, "reflectance_percent": {"450 nm": 54, "550 nm": 60, "633 nm": 62, "650 nm": 62}, "permittivity_at_633_nm": {"ε1": -7.8, "ε2": 20}, "interband_ε2": {"0.5 eV": 70, "0.75 eV": 53, "1 eV": 40, "1.25 eV": 33, "1.5 eV": 29, "2 eV": 19, "3 eV": 11, "5 eV": 5.4}, "plasmonic_quality_−ε1/ε2_at_633_nm": 0.39, "colour_CIELAB": {"L*": 82, "a*": 0, "b*": 5, "C*": 5}, "sunlight_absorbed_by_an_opaque_piece_percent": 37, "daylight_through_a_10_nm_film_percent": 25, "width_of_hyperbolic_range_eV": 0.0, "absorption_of_a_small_sphere_in_water_um2_per_um3": {"400 to 700 nm": 19, "700 to 1350 nm": 4.6}, "mean_interband_ε2_from_800_to_2500_nm": 43}, "ground_state": {"method": "r²SCAN", "program": "dft", "energy_above_hull_meV_per_atom": 48, "magnetic_order": "none"}, "notes_on_the_results": {"notes": ["The free electrons' plasma energy is 4.30 eV (4.1 along a, 4.0 along b and 4.8 along c). The plasmon is given for light polarised along c, where the crystal conducts best. That polarisation's ε₁ first rises through zero at 6.06 eV, but with an ε₂ of 4.1 that is too damped to count as a plasmon. With such a loss a zero counts only if its width is under a fifth of its energy, and this one's width is 5.20 eV. That polarisation has no plasmon up to 24 eV.", "For light polarised along c, the ε₂ of the transitions between bands is already over 1 at 0.3 eV, the lowest energy that is looked at, so no onset is given.", "At 633 nm, depending on the polarisation, it reflects 60% along a, 67% along b and 59% along c, a contrast of 8 points.", "The absorption of a small sphere of it in water has no strong, clear peak between 0.5 and 5 eV, but rises to 86 μm² per μm³ by 5 eV. The sphere's plasmon needs ε₁ near −3.5 and a small ε₂.", "From 6.26 eV to 6.80 eV, ε₁ is negative for one polarisation and positive for another, and that is the widest of several such stretches. But to count as hyperbolic it has to be larger in size than ε₂ in both, and no such range is 0.05 eV wide. Within that stretch it comes nearest at 6.66 eV, where ε is 0.25 + 3.6i along a, 0.43 + 3.7i along b and −0.41 + 3.6i along c."]}, "run_times": {"this_property": ["r²SCAN single point with independent-particle optics (11 atoms, 432 k-points, 184 bands, k·p interpolation between the k-points): 5.1 min on 4 vCPUs (Intel Xeon)."]}}